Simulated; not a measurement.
{"formula": "V6PtAs", "space_group": "Pm-3", "property": "orbital make-up of the electronic states", "method": {"name": "r²SCAN, with Löwdin's projections of the states", "program": "our DFT code", "known_error": "In our tests on 61 crystals, our DFT code and VASP agreed within 0.05 eV on a centre and 1 point on a share nine times in ten, but another choice of orbitals often changes a share by 10 to 60% of itself, and typically moves a centre by 0.1 eV, or by 0.3 for an early metal's d and 0.7 for a metal's p."}, "notes": ["Our DFT code projects the states on free atoms' orbitals, made orthogonal by Löwdin's method, and our own script averages over energy, so counts and shares are approximate.", "A shell's centre is the mean energy of the middle 80% of its filled states, over all its element's atoms, and its marks are the means around their 10% and 90% points. Its count includes its share of the bonds, so a formally empty shell has one too.", "Energies are from the Fermi level, and states are counted down to −12 eV, or −17 for V 3d, As 4s and As 4p. A shell may have gaps between its marks, so its centre is a mean and needn't be a level. Weight in a distant band can pull a mark far out, and the centre too.", "Densities of states are of both spins, and are converged to about 5%, except beside narrow peaks and in dips. Those at the Fermi level are averaged over about 0.1 eV, so beside a steep edge they take in its tail.", "The rest of the states lies in shells that aren't named, such as most elements' outer s, or in no orbital, as between the atoms. Most metals' empty p shells aren't projected on, so their neighbours' counts and shares take in part of that weight.", "These states are calculated without spin–orbit coupling, which would split Pt 5d.", "The remaining notes are on the crystal's structure and ground state.", "r²SCAN can give a metal moments that are too large, or that the real one lacks, and can choose the wrong order."], "caution": "The crystal's structure or ground state is in some doubt; see the notes after the results.", "structure": {"cell": {"a": 4.764}, "sites": [["V", "6f", 0.2517, 0, 0.5], ["Pt", "1a", 0, 0, 0], ["As", "1b", 0.5, 0.5, 0.5]], "relaxed_in": "r²SCAN", "starting_structure": "a calculated one from the Open Quantum Materials Database"}, "values": {"filled_shells": {"V 3d": {"electrons_per_atom": 4.0, "centre_eV": -1.76, "lower_mark_eV": -4.7, "upper_mark_eV": -0.3}, "Pt 5d": {"electrons_per_atom": 8.7, "centre_eV": -4.79, "lower_mark_eV": -5.5, "upper_mark_eV": -3.0}, "As 4s": {"electrons_per_atom": 1.5, "centre_eV": -12.68, "lower_mark_eV": -12.9, "upper_mark_eV": -9.2}, "As 4p": {"electrons_per_atom": 3.8, "centre_eV": -4.99, "lower_mark_eV": -6.4, "upper_mark_eV": -2.7}}, "states_at_the_fermi_level_per_eV_per_atom": 1.1, "mean_states_per_eV_per_atom_in_ranges_from_the_fermi_level": {"−1.5 to 0 eV": 1.15, "−0.3 to 0 eV": 1.2, "0 to 0.3 eV": 1.09, "0 to 1.5 eV": 0.84}, "shares_at_the_fermi_level_percent": {"V 3d": 85, "Pt 5d": 4, "As 4p": 2, "the rest": 9}, "states_at_the_fermi_level_per_eV_per_atom_of_its_element": {"V 3d": 1.25, "Pt 5d": 0.4, "As 4s": 0.016, "As 4p": 0.14}}, "ground_state": {"method": "r²SCAN", "program": "our DFT code", "energy_above_hull_meV_per_atom": 46, "magnetic_order": "antiferromagnetic", "kind_of_order_is_decided_in_this_method": false}, "notes_on_the_results": {"notes": ["Within 1.5 eV of the Fermi level the density of states, per eV and atom and averaged over about 0.1 eV, is highest (1.81) at −1.35 eV. It stays above half of that from −2.12 to −0.88 eV, which reaches beyond those 1.5 eV. Within 1.5 eV of the Fermi level it is lowest (0.52) at +0.75 eV.", "The remaining notes are on the crystal's structure and ground state.", "The magnetic order is undecided, since the lowest states are too close to rank with confidence.", "In its magnetic order, a distortion strains the crystal by up to 0.2%, which is averaged out in the structure that is given."]}, "run_times": {"this_property": ["Our DFT code, r²SCAN single point with density of states (16 atoms, 288 k-points, 1,400-point k-mesh for the density of states, spin-polarised): 3.0 min on 16 vCPUs (AMD EPYC)."]}}